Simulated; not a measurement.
{"material": "amorphous SiO₂/largely crystalline HfO₂ with an oxide layer of 50% Al and 50% Ca, at 3.6×10¹⁴ cations/cm²", "family": "thinner and thicker dipole layers between amorphous silica and largely crystalline hafnia", "design": {"dopant": "Al", "codopant": "Ca", "share": 50, "cations": 4}, "added_cations_1e14_per_cm2": {"Al": 1.81, "Ca": 1.81}, "method": "Learned potentials made this structure. NEP89 quenched the two films, and PET-MAD relaxed them, and then, with every mass set to 25 u, melted the middle of the stack at 5000 K, held it at 3200 K for 4.5 ps, cooled it to 1400 K in 9 ps and then to 100 K, and relaxed it. r²SCAN at 500 eV (PAW, Γ point, dipole correction) then relaxed it for up to 12 steps, towards 0.12 eV/Å. Atoms tagged 0 stayed where the potentials put them, and those tagged 2 moved as one body. The undoped stacks' and crystalline oxides' values were calculated beforehand in the DFT code, with the same PAW files. A threshold shift is the vacuum step of a blank, which is the same stack with a layer of HfO₂, less this stack's. The blank's layer has as many cations as this one. What HSE06 adds to the blank is taken from a blank with eight. No cell was tested for whether bonds still join the silica to the hafnia.", "check_against_measurements": "At this dose the method failed its check. With La, Al and Y, mean shifts from the blank were 0.165 V off, where predicting no shift gives 0.166, though the three came out in the measured order. From the stack with no layer, which wasn't the check's zero, they were 0.05 V off. The measured values were interpolated or scaled from other doses, and the other elements and quantities are unchecked at this one. Measured with Al alone, in other stacks: +40 mV for each 10¹⁴/cm² (Suarez-Segovia et al., IEEE Electron Device Letters), and +0.12 V for 0.56 nm of its oxide (Zheng et al., IEEE Transactions on Electron Devices, 2022). No measured shift was compared for Ca.", "limits": "There is no silicon channel, gate metal or fixed charge, and the layer was put at the interface by hand. The potentials have no explicit long-range electrostatics. PET-MAD's energies favour large dipoles more than r²SCAN's do, so it probably exaggerates differences between layers. The slab's free faces can set its gap. The melt's height is fixed by an assumed volume for each oxide, which the added thickness mostly repeats.", "note": "This is one small glass. Its step scatters from glass to glass by 0.6 to 1.2 V, depending on the layer, so only the mean of many is a prediction. A state's shares are as the DFT code divides it among the atoms, and another division would give other shares.", "zero_of_the_shifts": "The blank only adds HfO₂ to HfO₂, which should shift nothing, yet its vacuum step lies 0.21 ± 0.05 V from that of the stack with no layer, for an unknown cause. So the zero of these shifts is unsure by about that much, and those from the blank were mostly more negative than the measured ones.", "threshold_shift_of_all_cells_V": {"mean": -0.305, "standard_error": 0.076, "cells": 128, "mean_from_the_stack_with_no_layer": -0.091}, "r2SCAN": {"vacuum_step_hafnia_less_silica_eV": -0.684, "slab_gap_eV": 3.919, "highest_filled_state_shares": {"Si": 0.0, "O": 0.95, "Hf": 0.04, "Al": 0.0, "Ca": 0.0}, "lowest_empty_state_shares": {"Si": 0.35, "O": 0.58, "Hf": 0.04, "Al": 0.0, "Ca": 0.03}, "threshold_shift_V": -1.251, "largest_force_left_eV_per_angstrom": 0.114, "dopants": {"Al": {"effective_coordination_number": 4.41, "oxygen_bond_angstrom": 1.797, "share_of_its_oxygens_on_Si": 0.0, "share_of_its_oxygens_on_Hf": 1.0}, "Ca": {"effective_coordination_number": 4.82, "oxygen_bond_angstrom": 2.414, "share_of_its_oxygens_on_Si": 0.56, "share_of_its_oxygens_on_Hf": 0.78}}, "Si_O_Si_bridges": 42, "oxygens_on_one_Si": 11, "O_O_bonds": 0}, "structure_from_the_learned_potentials": {"cell_angstrom": [10.5, 10.5, 28.0], "elements": "Si O O O O Si Si O O O Si O Si O O Si Si O Si Si O O O O O O O Si O O Si O O O O O O O Si O Si Si O O Si O Si O O O O Si O O O O Si O O O Si O O Si O O Si O O Si Si Si O Hf Hf O O O O O O O O Hf O Hf O O O O O Hf O Hf O Hf O O O O O Hf Hf O O Hf Hf O O O O O Hf Hf O O O O Hf Hf O O O O Hf Hf O O O O Hf Hf O O Hf Hf O Hf Hf O O O Hf O Al O Ca O Al O O O Ca", "tags": "000001011011011100101010101100101100001101100101011011011110000110100100221222121111112221212121122121112212111222111122122112111222222112212211111111111", "positions_angstrom": [[2.89, 8.423, 6.038], [7.888, 6.806, 6.387], [8.286, 2.009, 7.365], [9.665, 8.575, 5.89], [4.387, 8.602, 5.463], [8.071, 10.411, 11.158], [6.776, 9.222, 8.92], [4.253, 3.882, 9.74], [7.868, 3.393, 13.24], [8.072, 8.752, 8.056], [2.066, 1.904, 12.174], [0.011, 5.848, 10.642], [1.938, 3.24, 7.106], [7.212, 0.012, 9.772], [5.783, 8.339, 15.088], [8.982, 5.524, 10.207], [1.843, 8.073, 8.58], [3.144, 2.26, 6.626], [7.169, 9.234, 15.276], [1.388, 6.0, 6.58], [5.506, 1.958, 10.807], [4.971, 0.527, 5.873], [3.618, 1.526, 12.57], [1.742, 9.541, 5.681], [8.39, 4.091, 10.769], [8.966, 5.626, 8.575], [8.126, 6.653, 10.969], [8.502, 2.849, 11.848], [0.643, 9.047, 8.038], [0.4, 2.81, 6.801], [0.026, 1.092, 10.462], [2.182, 4.626, 6.343], [5.05, 9.902, 11.997], [8.47, 8.232, 14.958], [7.006, 9.18, 5.628], [5.868, 2.868, 6.318], [1.496, 6.551, 8.112], [10.315, 5.756, 6.283], [0.391, 0.832, 14.589], [6.25, 8.104, 9.974], [8.16, 8.385, 6.462], [4.812, 0.894, 11.752], [7.753, 1.356, 11.83], [10.125, 0.452, 6.411], [8.85, 5.644, 6.951], [2.188, 3.32, 11.405], [0.329, 9.528, 6.501], [1.795, 8.037, 10.169], [4.987, 1.571, 8.377], [10.013, 2.338, 11.407], [1.367, 7.23, 12.488], [9.874, 1.693, 7.382], [1.552, 0.878, 10.996], [7.703, 9.058, 11.956], [2.157, 7.042, 5.603], [6.063, 7.048, 12.555], [6.951, 7.686, 11.395], [2.546, 5.628, 10.523], [5.452, 6.038, 18.592], [5.635, 9.435, 7.793], [4.702, 1.822, 6.784], [6.578, 3.609, 8.679], [3.113, 8.473, 7.656], [1.373, 6.662, 10.993], [1.82, 7.624, 15.114], [1.97, 3.516, 8.69], [2.678, 4.091, 10.061], [10.328, 1.296, 8.867], [8.047, 4.34, 6.487], [5.364, 2.784, 9.395], [7.188, 3.207, 7.209], [5.518, 9.542, 6.18], [3.566, 2.163, 20.709], [0.065, 0.692, 22.102], [1.922, 7.598, 17.139], [7.061, 2.162, 20.714], [5.311, 4.65, 22.479], [5.316, 7.091, 22.53], [5.343, 8.815, 18.848], [5.317, 9.899, 22.475], [9.881, 5.96, 14.161], [7.116, 0.303, 14.941], [8.748, 6.074, 18.668], [3.622, 10.252, 18.379], [3.614, 3.626, 17.008], [0.036, 4.814, 18.414], [0.062, 4.69, 20.522], [0.06, 7.414, 20.717], [0.071, 9.942, 20.518], [8.814, 8.795, 18.921], [1.818, 9.897, 22.473], [5.32, 7.579, 17.197], [3.563, 4.691, 20.524], [3.632, 5.038, 18.405], [0.064, 2.165, 20.716], [7.153, 4.757, 18.279], [1.857, 8.823, 18.856], [3.564, 7.412, 20.719], [8.812, 4.65, 22.478], [8.914, 0.762, 18.121], [7.068, 7.41, 20.711], [0.255, 7.834, 14.065], [8.814, 7.538, 17.289], [1.778, 6.044, 18.5], [1.818, 1.838, 22.526], [3.566, 0.692, 22.1], [1.968, 2.345, 17.172], [8.81, 7.094, 22.537], [0.041, 8.736, 16.976], [10.344, 6.21, 16.754], [7.194, 9.072, 16.963], [3.57, 9.936, 20.519], [7.064, 5.944, 22.106], [8.812, 3.28, 21.004], [5.357, 3.542, 18.872], [1.756, 0.852, 18.578], [0.578, 3.806, 16.55], [9.502, 1.625, 14.712], [7.063, 0.694, 22.105], [8.813, 8.53, 21.002], [3.692, 1.234, 16.957], [1.811, 4.646, 22.478], [8.818, 9.903, 22.47], [3.686, 6.428, 16.854], [7.775, 2.398, 15.068], [1.813, 8.528, 21.002], [6.44, 2.872, 16.545], [8.476, 4.202, 15.728], [9.65, 10.297, 10.846], [5.312, 1.843, 22.532], [5.313, 3.282, 21.004], [5.317, 8.528, 21.003], [1.808, 7.089, 22.532], [7.064, 9.94, 20.521], [0.059, 5.942, 22.107], [7.219, 10.368, 18.542], [1.708, 3.508, 18.885], [1.814, 3.28, 21.002], [3.561, 5.942, 22.109], [7.086, 6.391, 16.714], [8.812, 1.843, 22.531], [7.065, 4.688, 20.523], [0.09, 10.188, 18.377], [5.527, 0.889, 18.453], [5.018, 2.391, 17.47], [3.592, 8.893, 16.938], [4.312, 8.197, 13.418], [1.007, 0.872, 16.088], [10.074, 4.889, 15.546], [0.28, 9.86, 13.94], [8.813, 3.602, 18.835], [1.312, 1.806, 13.576], [7.551, 6.056, 14.315]]}, "structure_after_r2SCAN": {"cell_angstrom": [10.5, 10.5, 28.0], "elements": "Si O O O O Si Si O O O Si O Si O O Si Si O Si Si O O O O O O O Si O O Si O O O O O O O Si O Si Si O O Si O Si O O O O Si O O O O Si O O O Si O O Si O O Si O O Si Si Si O Hf Hf O O O O O O O O Hf O Hf O O O O O Hf O Hf O Hf O O O O O Hf Hf O O Hf Hf O O O O O Hf Hf O O O O Hf Hf O O O O Hf Hf O O O O Hf Hf O O Hf Hf O Hf Hf O O O Hf O Al O Ca O Al O O O Ca", "tags": "000001011011011100101010101100101100001101100101011011011110000110100100221222121111112221212121122121112212111222111122122112111222222112212211111111111", "positions_angstrom": [[2.89, 8.423, 6.038], [7.888, 6.806, 6.387], [8.286, 2.009, 7.365], [9.665, 8.575, 5.89], [4.387, 8.602, 5.463], [8.185, 10.402, 11.125], [6.776, 9.222, 8.92], [4.28, 3.85, 9.733], [8.235, 3.446, 13.185], [8.072, 8.752, 8.056], [2.222, 1.948, 12.083], [0.092, 5.908, 10.634], [1.938, 3.24, 7.106], [7.281, -0.003, 9.764], [6.453, 8.383, 14.932], [9.073, 5.543, 10.195], [1.843, 8.073, 8.58], [3.144, 2.26, 6.626], [7.763, 9.358, 15.088], [1.388, 6.0, 6.58], [5.691, 1.96, 10.773], [4.971, 0.527, 5.873], [3.776, 1.597, 12.431], [1.742, 9.541, 5.681], [8.559, 4.06, 10.674], [8.966, 5.626, 8.575], [8.175, 6.62, 10.974], [8.705, 2.847, 11.763], [0.643, 9.047, 8.038], [0.4, 2.81, 6.801], [0.154, 1.061, 10.436], [2.182, 4.626, 6.343], [5.271, 9.956, 12.118], [9.092, 8.399, 14.765], [7.006, 9.18, 5.628], [5.868, 2.868, 6.318], [1.496, 6.551, 8.112], [10.315, 5.756, 6.283], [0.869, 0.862, 14.572], [6.28, 8.103, 9.98], [8.16, 8.385, 6.462], [5.017, 0.918, 11.76], [7.924, 1.376, 11.78], [10.125, 0.452, 6.411], [8.85, 5.644, 6.951], [2.232, 3.386, 11.373], [0.329, 9.528, 6.501], [1.829, 8.08, 10.153], [4.987, 1.571, 8.377], [10.204, 2.322, 11.381], [1.598, 7.269, 12.449], [9.874, 1.693, 7.382], [1.701, 0.894, 10.925], [7.813, 9.045, 11.916], [2.157, 7.042, 5.603], [6.17, 7.039, 12.562], [7.012, 7.682, 11.387], [2.625, 5.671, 10.437], [6.154, 6.183, 18.364], [5.635, 9.435, 7.793], [4.702, 1.822, 6.784], [6.578, 3.609, 8.679], [3.113, 8.473, 7.656], [1.477, 6.695, 10.978], [2.566, 7.745, 14.866], [1.97, 3.516, 8.69], [2.718, 4.123, 10.024], [10.328, 1.296, 8.867], [8.047, 4.34, 6.487], [5.398, 2.772, 9.396], [7.188, 3.207, 7.209], [5.518, 9.542, 6.18], [4.295, 2.371, 20.455], [0.794, 0.9, 21.848], [2.66, 7.764, 16.895], [7.79, 2.37, 20.46], [6.039, 4.858, 22.225], [6.045, 7.299, 22.276], [6.033, 8.996, 18.615], [6.046, 10.107, 22.221], [10.315, 6.045, 13.979], [7.572, 0.422, 14.8], [9.477, 6.237, 18.415], [4.318, 10.412, 18.133], [4.291, 3.781, 16.77], [0.73, 5.001, 18.16], [0.791, 4.898, 20.268], [0.789, 7.622, 20.463], [0.799, 10.15, 20.264], [9.554, 8.996, 18.656], [2.547, 10.105, 22.219], [6.036, 7.719, 17.013], [4.292, 4.899, 20.269], [4.325, 5.197, 18.164], [0.792, 2.373, 20.462], [7.854, 4.865, 17.997], [2.57, 9.027, 18.566], [4.292, 7.62, 20.465], [9.54, 4.858, 22.224], [9.604, 0.947, 17.866], [7.796, 7.618, 20.457], [0.76, 7.911, 14.138], [9.493, 7.697, 17.077], [2.466, 6.232, 18.232], [2.546, 2.046, 22.271], [4.295, 0.9, 21.846], [2.635, 2.514, 16.966], [9.538, 7.302, 22.283], [0.739, 8.85, 16.667], [11.016, 6.376, 16.431], [7.865, 9.196, 16.769], [4.298, 10.144, 20.264], [7.793, 6.152, 21.852], [9.541, 3.488, 20.75], [6.02, 3.715, 18.646], [2.47, 1.054, 18.4], [1.245, 3.948, 16.302], [9.951, 1.552, 14.776], [7.791, 0.902, 21.851], [9.542, 8.738, 20.748], [4.349, 1.387, 16.706], [2.54, 4.854, 22.224], [9.546, 10.111, 22.216], [4.402, 6.58, 16.61], [8.307, 2.495, 14.984], [2.542, 8.736, 20.748], [7.069, 3.102, 16.437], [9.099, 4.268, 15.626], [9.773, 10.274, 10.837], [6.04, 2.051, 22.278], [6.041, 3.49, 20.75], [6.045, 8.736, 20.749], [2.536, 7.297, 22.277], [7.793, 10.148, 20.267], [0.788, 6.15, 21.853], [7.924, 10.552, 18.3], [2.436, 3.716, 18.629], [2.543, 3.488, 20.748], [4.289, 6.15, 21.855], [7.783, 6.51, 16.506], [9.54, 2.051, 22.277], [7.793, 4.896, 20.269], [0.811, 10.382, 18.06], [6.214, 1.056, 18.203], [5.646, 2.549, 17.281], [4.315, 9.057, 16.661], [4.582, 8.26, 13.663], [1.567, 0.928, 16.049], [10.652, 4.981, 15.322], [0.865, 9.919, 13.875], [9.536, 3.774, 18.584], [1.602, 1.935, 13.548], [8.023, 6.171, 14.156]]}, "run_times": ["melt and quench of 2 cells with the learned potential PET-MAD, 64 runs (153 atoms): 3,004 to 7,152 s each on 4 vCPUs (AMD EPYC).", "r²SCAN relaxation, 128 runs (153 atoms): 80 to 699 s each on 16 vCPUs (AMD EPYC, Intel Xeon).", "HSE06 single point, 4 runs (153 atoms): 375 to 753 s each on 16 vCPUs (AMD EPYC, Intel Xeon)."]}